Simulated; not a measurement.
{"formula": "SnV4O12", "space_group": "C2", "property": "surface energy and band edges", "of": {"face": "(0 0 1)", "termination": "O, with half a plane of V at 0.18 Å and O at 1.00 Å beneath it as cut"}, "method": {"name": "r²SCAN on a slab, with HSE06 for the band edges that are marked so", "program": "dft", "known_error": "In our tests on ten faces, ionisation energies were on average 0.4 eV off in HSE06 and 0.8 in r²SCAN, and up to 1.1 and 1.7 too low (MgO), and seven faces' affinities 0.3 and 0.4 eV off on average, and up to 0.9 and 1.2; the surface energy is untested."}, "notes": ["The cut isn't flat, but goes round some atoms.", "The cut breaks 4.4 V–O (1.81 Å) bonds per nm², for the two new faces together.", "The slab is bare and stoichiometric. A learned potential (PET-OMat) chose its cut and starting positions, from which r²SCAN relaxed it, with its middle held. A reconstruction may have been missed.", "The values leave out spin–orbit coupling.", "The remaining notes are on the crystal's structure and ground state.", "In our tests on thirteen oxides of pentavalent V, the gap in r²SCAN was from 13% narrower than the measured one to 30% wider, and more often wider."], "caution": "Some of these results are doubtful; see the notes after them.", "values": {"surface_energy_J_per_m2": 0.64, "ionisation_energy_eV": 9.02, "electron_affinity_eV": 5.96, "ionisation_energy_hse06_eV": 9.84, "electron_affinity_hse06_eV": 5.6, "gap_at_face_eV": 3.05, "tensile_surface_stress_averaged_over_directions_N_per_m": -0.8, "outer_atoms_move_out_from_slab_middle_A": {"O": 0.16}}, "structure": {"cell": {"a": 10.219, "b": 8.897, "c": 5.867, "beta": 110}, "sites": [["Sn", "2a", 0, -0.0071, 0], ["V", "4c", 0.1966, 0.3287, 0.9781], ["V", "4c", 0.209, 0.5084, 0.4951], ["O", "4c", 0.1163, -0.0001, 0.3557], ["O", "4c", 0.1297, 0.8295, 0.9466], ["O", "4c", 0.1349, 0.4262, 0.7041], ["O", "4c", 0.1332, 0.1519, 0.9425], ["O", "4c", 0.1496, 0.4215, 0.198], ["O", "4c", 0.1667, 0.6805, 0.4633]], "relaxed_in": "r²SCAN", "starting_structure": "a calculated one from the Materials Project", "slab": {"atoms": 51, "thickness_A": 16.5, "surface_cell": {"a": 6.77, "b": 6.77, "gamma": 97.9}}}, "ground_state": {"method": "r²SCAN", "program": "dft", "energy_above_hull_meV_per_atom": 38, "magnetic_order": "none"}, "notes_on_the_results": {"notes": ["Relaxing moves V atoms by up to 1.0 Å, so the values are of a face that has rearranged, and may no longer end as it was cut."]}, "run_times": {"this_property": ["The learned potential PET-OMat, first guess at the structure, which DFT may not use (17 atoms): 12 s on 4 vCPUs (AMD EPYC).", "The learned potential PET-OMat, screening and relaxations of candidate slabs, 5 runs (at most 128 atoms): from 2.2 min (1 face) to 7.5 min (13 faces) on 16 vCPUs, summing to 20 min.", "r²SCAN relaxation in a fixed cell, 4 runs (cell with vacuum): from 23 s (34 atoms, 9 k-points, 7 steps) to 55 s (85 atoms, 6 k-points, 6 steps) on 16 vCPUs (AMD EPYC), summing to 2.5 min.", "r²SCAN single point, 13 runs: from 16 s (51 atoms, 6 k-points, cell with vacuum) to 5.9 min (102 atoms, 40 k-points, cell with vacuum) on 16 vCPUs (AMD EPYC), summing to 20 min.", "r²SCAN single point, 7 runs: from 13 s (17 atoms, 45 k-points) to 31 s (34 atoms, 9 k-points, cell with vacuum) on 4 vCPUs (AMD EPYC), summing to 2.4 min.", "r²SCAN single point with band energies, 2 runs (cell with vacuum): 37 s (51 atoms, 9 k-points, bands at 13 k-points) and 1.8 min (85 atoms, 12 k-points, bands at 22 k-points) on 16 vCPUs (AMD EPYC).", "r²SCAN single point with band energies, 2 runs (17 atoms, bands at 1 k-point): 11 s (30 k-points) and 13 s (36 k-points) on 4 vCPUs (AMD EPYC).", "HSE06 single point with band energies (17 atoms, 30 k-points, bands at 6 k-points): 29 s on 16 vCPUs (AMD EPYC).", "HSE06 single point, 2 runs (cell with vacuum): 19 s (34 atoms, 4 k-points) and 73 s (51 atoms, 6 k-points) on 16 vCPUs (AMD EPYC).", "Together these used 13 vCPU-hours.", "These runs were for 5 cuts of its faces together."]}}